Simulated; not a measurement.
{"conductor": "NiAl (CsCl type)", "grain_boundary": "asymmetric 35.4° boundary (1 -4 1)/(-11 -4 5) (Σ27)", "guest": "Al in place of Ni", "series": ["Al in place of Ni at the asymmetric 35.4° boundary (1 -4 1)/(-11 -4 5) (Σ27) of NiAl (CsCl type)", "7.66 guests per nm² at the asymmetric 35.4° boundary (1 -4 1)/(-11 -4 5) (Σ27) of NiAl (CsCl type)"], "method_of_the_energies": "Plane-wave PAW DFT in our DFT code, at 0 K, without vibrations or spin–orbit coupling. The periodic cell has 274 atoms, and two boundaries about 17 Å apart, which an inversion makes alike. r²SCAN relaxed its atoms (to 0.015 eV/Å, on a coarser mesh, and without the program's test for saddles) and its third vector. The energies are single points on a mesh of 20 k-points in the whole zone, in a single layer along the normal, with a Gaussian smearing of 0.15 eV extrapolated to none, and with the search for lower electronic states on. Those in PBEsol and RPBE are on r²SCAN's structures, scaled evenly to each method's own bulk volume. The plane waves fade out smoothly around 480 eV in r²SCAN, 450 eV in PBEsol and 450 eV in RPBE. The segregation energy is the mean cost of moving a guest to the boundary from the perfect crystal, so a negative one favours the boundary. In the perfect crystal the guest is the same antisite, which needn't be the way in which the crystal takes up that excess. That cell is fixed, and has 144 sites and 84 k-points. Any of the host's formula units that are gained or lost count at the bulk's energy. The clean boundary has the same cutoffs and k-points.", "method_of_the_resistance": "Landauer transmission at zero bias between two semi-infinite perfect crystals, from plane-wave PAW DFT in our DFT code, in r²SCAN, PBEsol and LAK (the meta-GGA of Lebeda, Aschebrock and Kümmel), all on one structure. The junction's potential comes from a slab of 406 atoms, with about 15 Å or more of each crystal, k-points that span 38 Å or more, a Gaussian smearing of 0.1 eV and no search for lower electronic states. Each crystal's potential comes from a bulk run of its own. The plane waves fade out smoothly around 480 eV in r²SCAN, 360 eV in PBEsol and 570 eV in LAK. The conductance per area, G, is averaged over the electrons' energies at 300 K, with the atoms at rest, and is summed over 62 inequivalent k-points in r²SCAN, on a fixed mesh of 12×10. With G₁ and G₂ the perfect crystals' ballistic conductances, the specific resistance is 1/G − (1/G₁ + 1/G₂)/2, a formula that takes the arriving electrons' directions to be randomised. 1 fΩ m² is 10⁻¹⁵ Ω m². The junction is one boundary of the periodic cell, cut midway to the next on each side, and not relaxed again. The program's second, refined self-consistent run was left out.", "structure_found_by": "The clean boundary is the lowest that r²SCAN relaxed after a search on learned potentials. Each of its repeats was given 8 guests. 4 independent searches, and one more from their best, made 12,979 trials on the learned NEP89 and PET-MAD-XS, many with annealing, that varied the guests' places and the host's atoms. The learned PET-MAD ranked the best, and another learned potential annealed the lowest again. r²SCAN relaxed 22 candidates, and this is the lowest that ended soundly, as the relaxation's mesh ranked them. No larger repeat was tried, and the search kept the boundary to a layer about 10 Å thick. The host could rebuild, so the added resistance includes any change of the host's own form, and the segregation energy any gain that the clean boundary's search had missed. A guest here is one more Al atom and one Ni atom fewer, on no fixed site.", "tests": "For three lone O and C atoms at such boundaries in Ru and Cu, finer meshes at the boundary changed the segregation energy by at most 0.025 eV (2.5%). A finer sum over k-points, with 15 Å of each crystal in place of 11, changed the added resistance by at most 3% of itself. Thicker grains weren't tested with a guest. Without one, grains about 1.7 times as thick changed the resistance by 7% in MoSi2, by 4% in Cu and by under 2% in seven other conductors. On 15 ordered grain boundaries in 11 conductors, 25 Å of each crystal in the slab changed the resistance by at most 0.5%. As a second code, SIESTA with TBtrans repeated 21 of our smaller general boundaries and faults in PBEsol, on the same structures and by the same formula. Of those, 9 had guests, and all were drawn at random. Our DFT code's whole resistance differed from SIESTA's by a median 0.9%, and by at most 19%.", "lab_check": "We found no usable measurement of what a known amount of an impurity adds to a boundary's resistance. On elemental metals' clean boundaries this method missed its lab check, as in earlier studies, since real polycrystals resisted up to several times as much. These energies haven't been compared with measurements.", "geometry": {"chosen": "At random, from the boundaries with unlike planes on the two sides that fit a small periodic cell, are turned by over 15° and lie over 10° from a symmetric one, leaving out those near Σ3 to Σ11. It stands for a general boundary, but isn't a draw from a real film's.", "lower grain": {"plane": "(1 -4 1)", "along_x": "[-1 -1 -3]"}, "upper grain": {"plane": "(-11 -4 5)", "along_x": "[-1 -1 -3]"}, "disorientation_deg": 35.4, "that_smallest_equivalent_rotation's_axis_from_the_boundary's_normal_deg": 18, "sigma": 27, "largest_strain_of_either_grain_in_the_plane_percent": 0.0, "r²SCAN_lattice_constants_A": [2.864, 2.864, 2.864]}, "doubts": ["The added resistance includes any change of the host's own form, which wasn't told apart from the guests' effect.", "Some of these results are doubtful; see the notes after them."], "guests_per_nm2": 7.66, "Al_atoms_beyond_the_formula's_per_nm2": 15.3, "segregation_energy_eV": {"r²SCAN": -1.17, "PBEsol": -1.18, "RPBE": -1.08}, "resistance": {"r²SCAN": {"specific_resistance_fOhm_m2": 1.24, "conductance_per_fOhm_m2": 0.4501, "perfect_crystal's_ballistic_conductance_per_fOhm_m2": {"lower grain": 1.0, "upper grain": 1.03}, "percent_of_channels_reflected": {"lower grain": 55.2, "upper grain": 56.3}, "percent_that_must_reflect_for_want_of_a_channel_at_the_same_wavevector_of_this_cell": {"lower grain": 4.0, "upper grain": 6.0}, "change_in_the_resistance_on_every_other_k_point_percent": -0.4}, "PBEsol": {"specific_resistance_fOhm_m2": 1.16, "conductance_per_fOhm_m2": 0.4674, "perfect_crystal's_ballistic_conductance_per_fOhm_m2": {"lower grain": 1.01, "upper grain": 1.03}, "percent_of_channels_reflected": {"lower grain": 53.6, "upper grain": 54.7}, "percent_that_must_reflect_for_want_of_a_channel_at_the_same_wavevector_of_this_cell": {"lower grain": 4.0, "upper grain": 6.0}, "change_in_the_resistance_on_every_other_k_point_percent": -0.5}, "LAK": {"specific_resistance_fOhm_m2": 1.31, "conductance_per_fOhm_m2": 0.4358, "perfect_crystal's_ballistic_conductance_per_fOhm_m2": {"lower grain": 1.0, "upper grain": 1.03}, "percent_of_channels_reflected": {"lower grain": 56.5, "upper grain": 57.6}, "percent_that_must_reflect_for_want_of_a_channel_at_the_same_wavevector_of_this_cell": {"lower grain": 3.0, "upper grain": 6.0}, "change_in_the_resistance_on_every_other_k_point_percent": -0.3}}, "its_range_across_methods_as_percent_of_their_mean": 12.2, "resistivity_that_one_such_boundary_across_a_line_every_10_nm_would_add_uOhm_cm": {"r²SCAN": 12.4, "PBEsol": 11.6, "LAK": 13.1}, "the_clean_boundary": {"r²SCAN_energy_J_m2": 1.37, "specific_resistance_fOhm_m2": {"r²SCAN": 0.696, "PBEsol": 0.668, "LAK": 0.742}}, "added_resistance": {"fOhm_m2": {"r²SCAN": 0.541, "PBEsol": 0.491, "LAK": 0.567}, "as_percent_of_the_clean": {"r²SCAN": 77.8, "PBEsol": 73.4, "LAK": 76.4}, "agreement": "Every method has the resistance rise.", "fOhm_m2_on_every_other_k_point": {"r²SCAN": 0.54, "PBEsol": 0.486, "LAK": 0.57}}, "the_boundary": {"about": "In r²SCAN, against the perfect crystal with as many atoms, so that the excess volume and the changes in pairs include the change of composition. An atom is disturbed if its dozen or so nearest neighbours lie, as a root mean square, over 0.25 Å from their places on either side, where one of the wrong element counts as missing. A guest's neighbours reach to 1.25 times its shortest bond to another element, allowing for the atoms' sizes.", "the_guest_in_the_bulk": {"sort": "in an atom's place", "neighbours_A": [["Al", 2.6], ["Al", 2.6], ["Al", 2.6], ["Al", 2.6], ["Al", 2.6], ["Al", 2.6], ["Al", 2.6], ["Al", 2.6], ["Ni", 2.8], ["Ni", 2.8], ["Ni", 2.8], ["Ni", 2.8], ["Ni", 2.8], ["Ni", 2.8]], "Voronoi_volume_A3": 12.7}, "host's_atoms_gained_by_each_repeat": -2, "with_the_guests": {"repeat's_area_A2": 104.4, "excess_volume_A3_per_A2": 1.14, "disturbed_atoms_per_nm2": 75.7, "thickness_of_their_layer_A": 12.5, "change_in_pairs_within_2.67_A_per_nm2": {"Al–Al": 9.6, "Al–Ni": -67.1, "Ni–Ni": 5.7}, "shortest_distances_A": {"Al–Al": {"here": 2.57, "in_the_bulk": 2.86}, "Al–Ni": {"here": 2.29, "in_the_bulk": 2.48}, "Ni–Ni": {"here": 2.4, "in_the_bulk": 2.86}}, "roomiest_hole's_distance_to_its_atoms_A": {"here": 2.4, "in_the_bulk": 1.6}}, "clean": {"repeat's_area_A2": 104.4, "excess_volume_A3_per_A2": 0.37, "disturbed_atoms_per_nm2": 46.9, "thickness_of_their_layer_A": 7.2, "change_in_pairs_within_2.67_A_per_nm2": {"Al–Al": 3.8, "Al–Ni": -33.5, "Ni–Ni": 11.5}, "shortest_distances_A": {"Al–Al": {"here": 2.53, "in_the_bulk": 2.86}, "Al–Ni": {"here": 2.3, "in_the_bulk": 2.48}, "Ni–Ni": {"here": 2.3, "in_the_bulk": 2.86}}, "roomiest_hole's_distance_to_its_atoms_A": {"here": 2.04, "in_the_bulk": 1.6}}}, "structure": {"repeat_in_the_plane_A": [[9.498, 0.0, 0.0], [-4.3173, 10.99, 0.0]], "lower_crystal": {"fills_the_heights_below_A": -0.338, "vectors_A": [[1.7269, 3.6633, 0.0], [-7.7711, 3.6633, 0.0], [-2.5904, -1.0176, 0.675]], "atoms_A": [["Ni", 6.476, 8.141, 0.675], ["Al", 4.317, 9.158, 0.0]]}, "atoms_between_A": [["Al", 4.324, 9.163, -0.007], ["Ni", -0.423, 9.14, -0.006], ["Al", 2.59, 5.495, 0.0], ["Ni", -2.159, 5.495, 0.0], ["Ni", 5.603, 1.85, 0.006], ["Al", 0.857, 1.827, 0.007], ["Ni", -3.001, 8.138, 0.647], ["Ni", 4.749, 4.488, 0.663], ["Ni", 3.021, 0.832, 0.678], ["Al", 1.731, 8.127, 0.679], ["Al", 7.752, 0.809, 0.684], ["Al", -0.033, 4.485, 0.709], ["Ni", 3.917, 7.108, 1.314], ["Al", 0.868, 10.792, 1.353], ["Al", -0.86, 7.1, 1.358], ["Ni", -3.867, 10.795, 1.359], ["Al", 6.904, 3.474, 1.364], ["Ni", 2.131, 3.458, 1.368], ["Ni", -0.455, 2.448, 1.988], ["Al", -1.692, 9.777, 2.0], ["Ni", 3.035, 9.762, 2.012], ["Al", 6.059, 6.099, 2.016], ["Al", 4.318, 2.449, 2.019], ["Ni", 1.263, 6.066, 2.038], ["Al", 5.196, 8.739, 2.646], ["Al", 3.444, 5.102, 2.676], ["Ni", 0.441, 8.71, 2.735], ["Al", 1.703, 1.435, 2.742], ["Ni", 6.496, 1.473, 2.781], ["Ni", -1.326, 5.071, 2.851], ["Ni", -2.168, 7.74, 3.317], ["Al", 2.604, 7.688, 3.32], ["Ni", 5.594, 4.085, 3.329], ["Al", 8.668, 0.452, 3.356], ["Ni", 3.891, 0.456, 3.382], ["Al", 0.816, 3.994, 3.419], ["Al", 1.72, 10.379, 3.99], ["Ni", -2.973, 10.311, 4.022], ["Ni", 4.796, 6.726, 4.045], ["Ni", 3.045, 3.076, 4.052], ["Al", -0.051, 6.72, 4.111], ["Al", 7.772, 3.057, 4.153], ["Ni", 3.886, 9.369, 4.586], ["Ni", 2.073, 5.634, 4.672], ["Al", -0.846, 9.331, 4.7], ["Al", 5.209, 2.145, 4.814], ["Al", 6.908, 5.726, 4.863], ["Al", 4.272, 4.704, 5.307], ["Ni", 1.37, 8.311, 5.351], ["Al", 2.584, 1.072, 5.367], ["Ni", 7.317, 0.969, 5.373], ["Al", 6.04, 8.337, 5.393], ["Ni", -0.441, 4.689, 5.517], ["Al", -4.237, 10.966, 5.912], ["Ni", 4.762, 0.091, 5.952], ["Al", 3.475, 7.342, 5.983], ["Al", 1.652, 3.604, 6.1], ["Al", 2.674, 9.93, 6.609], ["Ni", -2.089, 10.035, 6.665], ["Al", -0.828, 2.613, 6.702], ["Al", 0.916, 6.302, 6.721], ["Ni", 5.462, 6.291, 6.824], ["Ni", 3.787, 2.717, 6.933], ["Al", 6.198, 3.979, 6.976], ["Al", 0.133, 9.127, 7.238], ["Ni", 1.328, 1.529, 7.396], ["Al", 6.115, 1.354, 7.585], ["Al", -2.292, 7.674, 7.651], ["Ni", 8.375, 0.568, 7.763], ["Al", 3.43, 5.133, 7.788], ["Ni", 2.128, 7.942, 7.921], ["Al", -0.882, 4.978, 8.061], ["Al", 3.497, 0.6, 8.147], ["Al", 4.449, 7.536, 8.65], ["Al", -3.444, 10.588, 8.793], ["Ni", -1.371, 9.402, 9.041], ["Al", 2.069, 3.134, 9.081], ["Al", 3.313, 9.798, 9.117], ["Ni", 1.355, 5.486, 9.154], ["Ni", 7.183, 3.219, 9.158], ["Al", 4.743, 3.05, 9.186], ["Al", -0.04, 7.39, 9.217], ["Al", 6.087, 5.485, 9.249], ["Al", 8.467, 1.266, 9.986], ["Al", 0.744, 10.021, 10.006], ["Al", -2.771, 8.025, 10.307], ["Ni", 2.178, 7.899, 10.325], ["Al", 3.393, 5.663, 10.425], ["Al", -0.218, 3.805, 10.485], ["Ni", 1.177, 1.606, 10.765], ["Al", 5.989, 1.58, 10.917], ["Al", -1.84, 10.542, 11.09], ["Ni", 2.798, 10.476, 11.263], ["Ni", -0.56, 8.454, 11.367], ["Al", 4.239, 8.467, 11.38], ["Ni", 5.491, 6.316, 11.476], ["Al", 0.745, 6.272, 11.494], ["Ni", 1.934, 4.099, 11.571], ["Al", 6.794, 4.139, 11.609], ["Al", 3.399, 2.12, 11.709], ["Al", 9.393, -0.005, 12.17], ["Ni", 0.354, 10.971, 12.273], ["Al", 1.602, 8.82, 12.506], ["Ni", -3.126, 8.834, 12.522], ["Al", -1.831, 6.729, 12.579], ["Ni", 2.952, 6.722, 12.58], ["Al", 4.19, 4.611, 12.766], ["Ni", -0.55, 4.659, 12.804], ["Al", 0.671, 2.531, 12.976], ["Ni", 5.449, 2.544, 13.088], ["Ni", 2.082, 0.518, 13.246], ["Al", 6.829, 0.513, 13.382], ["Al", -0.975, 9.361, 13.595], ["Ni", 3.794, 9.43, 13.596], ["Ni", 0.286, 7.188, 13.733], ["Al", 5.048, 7.222, 13.766], ["Ni", 6.347, 5.089, 13.853], ["Al", 1.603, 5.102, 13.903], ["Ni", 2.891, 3.01, 14.053], ["Al", 7.658, 3.011, 14.108], ["Al", 4.196, 0.944, 14.471], ["Ni", 8.99, 0.947, 14.485], ["Al", -3.529, 9.856, 14.69], ["Ni", 1.196, 9.835, 14.701], ["Al", 2.471, 7.696, 14.86], ["Ni", -2.299, 7.706, 14.866], ["Ni", 3.733, 5.574, 15.02], ["Al", -1.007, 5.577, 15.048], ["Ni", 0.306, 3.479, 15.248], ["Al", 5.03, 3.501, 15.287], ["Al", 1.651, 1.423, 15.555], ["Ni", 6.373, 1.459, 15.569], ["Al", 3.351, 10.317, 15.834], ["Ni", -1.367, 10.317, 15.847], ["Ni", 4.627, 8.198, 15.985], ["Al", -0.113, 8.172, 15.986], ["Al", 5.896, 6.052, 16.158], ["Ni", 1.154, 6.032, 16.187], ["Ni", 7.194, 3.967, 16.37], ["Al", 2.464, 3.941, 16.386]], "upper_crystal": {"fills_the_heights_above_A": 16.553, "vectors_A": [[-9.498, 0.0, 0.0], [4.3173, -10.99, 0.0], [-3.4538, -2.103, 0.225]], "atoms_A": [["Ni", 4.637, 4.45, 17.566], ["Al", 2.478, 3.975, 16.441]]}}, "notes_on_the_results": {"doubts": ["The disturbed atoms spread over 12 Å, which leaves on average only 4 Å of undisturbed crystal between one boundary and the next, so thicker grains may give other values."]}, "run_times": ["search for the boundary's low forms, on the learned potentials NEP89, PET-MAD-XS and PET-MAD, 5 runs: 6,719 to 6,780 s each on 32 vCPUs (AMD EPYC, Intel Xeon).", "anneals by molecular dynamics, and relaxations with a learned potential, and not DFT, 3 runs (266 to 278 atoms): 299 to 364 s each on one shared H100.", "r²SCAN relaxation of a form of the boundary, in our DFT code, 22 runs (266 to 278 atoms): 11 to 23 s each on one H100.", "r²SCAN relaxation of the guest in the perfect crystal, in our DFT code (144 atoms): 10 s on one H100.", "r²SCAN single point of the perfect supercell, in our DFT code, 2 runs (144 atoms): 7 to 46 s each on one H200.", "r²SCAN single point of the guest in the perfect crystal, in our DFT code (144 atoms): 77 s on one H200.", "PBEsol relaxation of the bulk, in our DFT code (2 atoms): 6 s on 16 vCPUs (AMD EPYC).", "PBEsol single point of the guest in the perfect crystal, in our DFT code (144 atoms): 50 s on one H200.", "PBEsol single point of the perfect supercell, in our DFT code (144 atoms): 32 s on one H200.", "RPBE relaxation of the bulk, in our DFT code (2 atoms): 6 s on 16 vCPUs (AMD EPYC).", "RPBE single point of the guest in the perfect crystal, in our DFT code (144 atoms): 59 s on one H200.", "RPBE single point of the perfect supercell, in our DFT code (144 atoms): 28 s on one H100.", "r²SCAN single point of the bicrystal with its guests, in our DFT code (274 atoms): 64 s on one H100.", "r²SCAN single points of the grains' perfect crystals, in our DFT code (2 atoms): 16 s on one H200.", "PBEsol single point of the bicrystal with its guests, in our DFT code (274 atoms): 34 s on one H100.", "PBEsol single points of the grains' perfect crystals, in our DFT code (2 atoms): 19 s on one H200.", "RPBE single point of the bicrystal with its guests, in our DFT code (274 atoms): 44 s on one H100.", "RPBE single points of the grains' perfect crystals, in our DFT code (2 atoms): 12 s on one H200.", "r²SCAN single point of the bicrystal, in our DFT code (278 atoms): 67 s on one H200.", "PBEsol single point of the bicrystal, in our DFT code (278 atoms): 30 s on one H200.", "RPBE single point of the bicrystal, in our DFT code (278 atoms): 32 s on one H200.", "r²SCAN transmission in our DFT code, 2 runs (406 to 408 atoms): 214 to 243 s each on one H100.", "PBEsol transmission in our DFT code, 2 runs (406 to 408 atoms): 174 to 189 s each on one H100.", "LAK transmission in our DFT code, 2 runs (406 to 408 atoms): 323 to 344 s each on one H100."]}